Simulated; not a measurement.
{"material": "amorphous Hf₆₀Ba₂₇Zr₇Si₆ oxide", "family": "amorphous high-κ oxides", "design": {"base": "Hf", "second": "Si", "second_percent": 6, "third": "Ba", "third_percent": 27, "fourth": "Zr", "fourth_percent": 7, "nitrogen": 0}, "nominal_atomic_percent": {"Ba": 9.89, "Hf": 21.98, "O": 63.37, "Si": 2.2, "Zr": 2.56}, "method": "One cell of this glass, which learned potentials quenched from the melt and DFT then relaxed. One cell's values scatter about the glass's. Springs kept the hot anions from pairing. So fast a quench leaves more disorder than a real glass has, and the composition may really crystallise or unmix. VASP then calculated the cells in r²SCAN+rVV10 at one k-point, without spin. A cell counts as relaxed if no force is over 0.15 eV/Å. A learned potential proposes how the ions follow a strain or a field, and directions in which it slides are pinned. That can leave one cell's modulus a fifth too high. The moduli are Voigt's averages, an upper bound. Neighbours are counted within 1.32 times the cation's usual distance to its three nearest anions, and their means are over the cations. The mean bond length averages each kind of bond's median. The formation energy is from the elements' crystals and molecules, whose runs had their own cutoff and k-meshes, with no correction. The electrons' responses are plain r²SCAN's. The spectrum is of independent electrons on a finer mesh, with the empty bands raised by HSE06's shift. Tauc's line is fitted where α is 30,000 to 200,000 per cm, and no gap is given where it ends well below the cells' lowest transitions. The index is at 633 nm, from ε∞ in a finite field, with that spectrum's dispersion.", "check_against_measurements": {"summary": "Against measurements on dense films and bulk glasses of oxides and oxynitrides, this method's mean error, and its root-mean-square error in a change, were: density 1% low and 5% (45 cases); Young's modulus 18% low and 21% (29 cases); index 1% high and 3% (34 cases); dielectric constant κ 3% low and 37% (76 cases); Tauc gap 13% low and 23% (31 cases, and 1 with no value). Over amorphous materials of all sorts, they were 1% high and 2% for 50 bond lengths, and 1% high and 13% for 53 coordination numbers. No formation energy or thermal conductivity was compared.", "properties": {"density": {"bar": "met", "least_change_taken_as_resolved": "12%"}, "Young's modulus": {"bar": "missed, with an error in a change of 21% (23% among films), against a bar of 11% and 64% for predicting no change", "least_change_taken_as_resolved": "26%"}, "refractive index": {"bar": "missed, with an error in a change of 4.1% among films, against a bar of 3.5% and 19% for predicting no change", "least_change_taken_as_resolved": "7%"}, "dielectric constant κ": {"bar": "missed, with an error in a change of 37% (45% among films), against a bar of 15% and 90% for predicting no change", "least_change_taken_as_resolved": "57%"}, "Tauc gap": {"bar": "missed, with an error in a change of 23%, against a bar of 9% and 39% for predicting no change", "least_change_taken_as_resolved": "26%"}, "mean bond length": {"bar": "missed, with an error in a change of 2.7% among films, against a bar of 2% and 22% for predicting no change", "least_change_taken_as_resolved": "4%"}, "mean coordination number": {"bar": "missed, with an error in a change of 13% (15% among films), against a bar of 10% and 69% for predicting no change", "least_change_taken_as_resolved": "17%"}}}, "atoms_in_the_cell": {"Ba": 10, "Hf": 22, "O": 64, "Si": 2, "Zr": 3}, "density_g_per_cm3": 7.21, "youngs_modulus_gpa": 77.279, "mean_coordination": 6.216, "mean_bond_length_angstrom": 2.307, "formation_energy_ev_per_atom": -3.557, "bulk_modulus_gpa": 71.438, "shear_modulus_gpa": 29.279, "failures": [], "structure_from_the_learned_potential": {"cubic_cell_side_angstrom": 11.547, "positions_angstrom": {"Ba": [[6.586, 10.218, 9.574], [1.701, 5.778, 5.32], [6.368, 9.381, 5.387], [5.735, 6.125, 4.078], [2.454, 9.569, 4.268], [11.34, 0.99, 5.339], [5.061, 6.163, 10.21], [3.14, 2.26, 3.774], [0.176, 4.304, 11.093], [7.074, 1.819, 6.064]], "Hf": [[8.353, 8.046, 0.973], [3.548, 0.564, 6.748], [5.133, 8.784, 1.445], [4.447, 2.087, 9.469], [7.875, 3.844, 9.705], [10.704, 4.283, 7.552], [10.568, 9.671, 10.626], [3.084, 5.252, 1.589], [9.376, 1.075, 8.828], [9.751, 9.389, 6.82], [4.02, 0.247, 0.821], [11.398, 7.242, 1.573], [0.858, 7.425, 8.881], [3.61, 8.358, 7.53], [2.266, 8.237, 0.096], [1.124, 0.785, 10.257], [0.147, 3.635, 2.888], [9.036, 6.939, 9.031], [8.63, 5.023, 1.661], [5.921, 2.805, 0.577], [9.484, 1.611, 0.605], [7.401, 11.452, 2.375]], "O": [[3.895, 10.092, 6.569], [9.509, 2.738, 10.326], [2.465, 0.043, 2.095], [8.395, 8.065, 7.561], [3.145, 2.475, 7.74], [7.277, 6.51, 1.736], [1.88, 0.288, 8.168], [1.374, 8.517, 1.934], [2.239, 0.4, 5.265], [5.644, 10.801, 1.557], [0.867, 2.585, 9.303], [9.288, 0.021, 10.716], [1.734, 3.727, 1.713], [4.959, 8.581, 3.367], [7.689, 2.058, 8.618], [10.244, 9.154, 1.098], [1.271, 4.493, 7.689], [1.708, 7.472, 7.137], [3.094, 3.901, 9.744], [4.719, 4.399, 0.872], [0.281, 8.033, 10.934], [0.035, 10.403, 3.517], [7.612, 5.916, 9.941], [4.747, 1.606, 5.614], [3.397, 5.256, 3.463], [3.682, 9.73, 0.299], [10.271, 2.297, 7.431], [8.896, 8.431, 10.504], [5.106, 8.368, 8.758], [0.004, 1.472, 0.227], [7.76, 7.212, 5.03], [10.684, 8.642, 8.676], [0.243, 1.589, 2.884], [7.62, 3.964, 0.302], [5.046, 0.669, 8.283], [6.584, 8.558, 0.141], [8.832, 4.726, 8.139], [5.85, 3.482, 9.986], [0.745, 3.445, 4.712], [0.131, 10.26, 6.709], [8.796, 11.012, 7.793], [7.525, 1.628, 1.272], [3.014, 1.11, 10.717], [6.928, 0.256, 4.141], [1.474, 6.238, 0.711], [4.719, 1.819, 1.854], [5.458, 1.147, 11.011], [1.735, 9.397, 8.806], [11.272, 11.201, 9.132], [9.787, 6.277, 0.551], [0.804, 10.613, 11.44], [9.544, 0.15, 2.064], [7.907, 9.464, 2.482], [9.659, 7.515, 2.827], [4.28, 7.304, 6.06], [10.043, 3.415, 1.561], [9.058, 10.388, 5.162], [2.587, 7.189, 9.864], [10.92, 5.94, 8.975], [8.55, 4.797, 3.629], [10.537, 5.339, 5.978], [10.431, 8.225, 5.197], [11.458, 5.71, 2.976], [3.894, 7.184, 0.934]], "Si": [[2.098, 3.417, 8.561], [0.895, 10.558, 8.077]], "Zr": [[0.459, 11.468, 1.861], [9.816, 9.483, 3.563], [9.425, 6.401, 4.612]]}}, "structure_relaxed_by_dft": {"cubic_cell_side_angstrom": 11.529, "positions_angstrom": {"Ba": [[6.564, 10.263, 9.608], [1.685, 5.791, 5.319], [6.329, 9.322, 5.466], [5.721, 6.06, 4.076], [2.403, 9.487, 4.352], [11.292, 0.97, 5.303], [5.098, 6.195, 10.224], [3.118, 2.243, 3.747], [0.167, 4.285, 11.09], [7.079, 1.763, 6.091]], "Hf": [[8.325, 8.024, 0.953], [3.536, 0.582, 6.741], [5.103, 8.778, 1.453], [4.45, 2.099, 9.459], [7.877, 3.833, 9.713], [10.687, 4.273, 7.531], [10.533, 9.657, 10.581], [3.076, 5.283, 1.561], [9.372, 1.07, 8.833], [9.74, 9.363, 6.786], [4.04, 0.261, 0.806], [11.38, 7.255, 1.52], [0.841, 7.397, 8.844], [3.594, 8.336, 7.596], [2.25, 8.294, 0.034], [1.145, 0.76, 10.231], [0.145, 3.62, 2.89], [9.028, 6.926, 9.011], [8.653, 5.013, 1.658], [5.932, 2.818, 0.584], [9.49, 1.564, 0.645], [7.363, 11.436, 2.401]], "O": [[3.859, 10.07, 6.608], [9.498, 2.702, 10.341], [2.496, 0.037, 2.095], [8.393, 8.026, 7.517], [3.127, 2.478, 7.733], [7.287, 6.481, 1.742], [1.886, 0.289, 8.154], [1.375, 8.554, 1.884], [2.224, 0.388, 5.262], [5.65, 10.778, 1.525], [0.867, 2.574, 9.299], [9.275, 11.516, 10.724], [1.731, 3.748, 1.708], [4.945, 8.544, 3.378], [7.676, 2.044, 8.635], [10.232, 9.144, 1.061], [1.275, 4.524, 7.706], [1.653, 7.535, 7.083], [3.1, 3.893, 9.754], [4.75, 4.421, 0.932], [0.274, 8.016, 10.88], [0.039, 10.372, 3.513], [7.626, 5.908, 9.957], [4.726, 1.662, 5.617], [3.349, 5.328, 3.44], [3.691, 9.753, 0.257], [10.249, 2.284, 7.42], [8.868, 8.432, 10.467], [5.159, 8.396, 8.75], [0.007, 1.4, 0.229], [7.74, 7.201, 4.98], [10.655, 8.608, 8.642], [0.264, 1.57, 2.845], [7.632, 3.964, 0.308], [5.048, 0.677, 8.26], [6.54, 8.497, 0.135], [8.82, 4.71, 8.129], [5.852, 3.495, 9.986], [0.713, 3.436, 4.73], [0.131, 10.239, 6.686], [8.785, 10.99, 7.793], [7.524, 1.632, 1.297], [3.026, 1.103, 10.691], [6.854, 0.202, 4.172], [1.465, 6.256, 0.663], [4.748, 1.813, 1.864], [5.468, 1.158, 10.993], [1.711, 9.393, 8.826], [11.246, 11.189, 9.106], [9.782, 6.269, 0.517], [0.849, 10.549, 11.391], [9.509, 0.111, 2.117], [7.879, 9.449, 2.44], [9.647, 7.53, 2.792], [4.262, 7.27, 6.12], [10.04, 3.382, 1.565], [9.039, 10.386, 5.151], [2.634, 7.234, 9.757], [10.897, 5.907, 8.975], [8.542, 4.768, 3.628], [10.51, 5.363, 5.978], [10.417, 8.219, 5.168], [11.389, 5.691, 2.929], [3.858, 7.206, 0.902]], "Si": [[2.095, 3.425, 8.566], [0.892, 10.546, 8.054]], "Zr": [[0.515, 11.4, 1.847], [9.775, 9.499, 3.521], [9.419, 6.404, 4.582]]}}, "run_times": ["melt and quench on the learned potential PET-MAD-S 1.6 (with VASP's single points, to correct its pressure), 6 runs (98 to 101 atoms): 10,487 to 12,619 s each on 4 vCPUs (AMD EPYC).", "r²SCAN+rVV10 relaxation in VASP, 6 runs (98 to 101 atoms): 521 to 2,295 s each on 16 vCPUs (AMD EPYC).", "r²SCAN response to a field in VASP, 4 runs (98 to 101 atoms): 1,405 to 2,961 s each on 16 vCPUs (AMD EPYC, Intel Xeon).", "r²SCAN+rVV10 force constants in VASP, 4 runs (98 to 101 atoms): 610 to 1,290 s each on 16 vCPUs (AMD EPYC, Intel Xeon).", "r²SCAN+rVV10 elastic constants in VASP, 6 runs (98 to 101 atoms): 1,413 to 4,052 s each on 16 vCPUs (AMD EPYC).", "HSE06 levels in VASP, 4 runs (98 to 101 atoms): 264 to 568 s each on 16 vCPUs (AMD EPYC).", "r²SCAN optical spectrum in VASP, 4 runs (98 to 101 atoms): 982 to 1,692 s each on 16 vCPUs (AMD EPYC)."]}